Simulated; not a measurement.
{"what": "The least recoil energy that knocks O off a surface, as in sputtering and in the ion step of plasma atomic layer etching", "surface": "bare Ru(10-10), then modified (added O: 8 in the cell, or 8.7 per nm²)", "kick": "It's given to the O atom, along the outward normal.", "series": "Other records change the material, its ending, the modifier, its coverage, the kicked atoms or the angle.", "method": "Born–Oppenheimer molecular dynamics in plane-wave PAW DFT, with r²SCAN in VASP, a cutoff of 400 eV and no dipole correction. It has a shifted 2×2 mesh, Gaussian smearing of 0.2 eV, whose free energy it follows, and the PAW files O and Ru.", "search": "The kicked atoms are given one common velocity, and the rest start still, at 0 K. Velocity Verlet moves them on VASP's forces, with no thermostat and a time step that keeps each move under about 0.1 Å. As bonds stretch, the electrons are solved again from spin-polarised starts, and a lower state is taken. A trial near the threshold then goes back to about where that state became the lower. The energy that it still gains is added to the outward motion of the kicked atoms and their ligands. A trial ends once the leading atom has turned back, or has come clear, with whatever it carries, by 2.5 Å more than the covalent radii's sum and at least 4 Å, or by 0.8 Å less once it's over the whole slab and pulled by under 0.2 eV/Å. One that does neither in 1.6 ps or 700 steps, or that nears the slab's next image, counts as not leaving. One that is clear counts as leaving if it has energy to spare. That is its kinetic energy along the normal, less the binding that remains and the numerical drift of the total energy, of which a hot molecule, or one with atoms that weren't kicked, is charged only its rise's share. The binding comes from the slab and the fragment calculated apart, each neutral and as it stands. Kicks are tried until one that takes it off and one that doesn't lie within 6%. That assumes that a stronger kick never does less, which can fail where the atom runs into others or can take them with it. Where that seemed likely, a weaker kick was tried too.", "limits": "This is one site and one direction, and counts only the first flight. What leaves is taken to be neutral, and the electrons stay in their lowest state that was found. Their total spin is free to change, which a real flight may be too quick for, and would then cost more. There are no vibrations, which would spread the threshold, and no spin–orbit coupling, which would lower it for a heavy open-shell atom. It isn't the ion energy at which sputtering begins, since an ion passes on only part of its energy, and that has to be turned outwards.", "check_against_measurements": "Three thresholds in r²SCAN were checked against electron-beam damage. A threshold's largest part is the energy to free an atom, which was checked by 24 elements' cohesive energies, without zero-point or spin–orbit terms. In r²SCAN those are a mean of 0.36 eV (6%) off, and the differences between elements 0.51 eV (25%), of which 94% have the right sign. The three thresholds meet the marks that were set beforehand, but those differences miss theirs, of 20%, so a comparison between elemental solids is rough. Its bonds to other elements weren't checked.", "slab": "Ru₆₄O₈, over 92 Å². The slab was cut from the bulk crystal, with 8 atomic layers. The lowest 2 are held at the bulk's places. The modified layer is the lowest, in r²SCAN+rVV10 in our DFT code, of those that learned potentials proposed after 14,669 trial structures. A plasma leaves a layer that is less ordered, and often thicker. Its lattice is r²SCAN+rVV10's, from our DFT code. Its free atoms were relaxed in r²SCAN in VASP, to a largest force of 0.03 eV/Å.", "threshold_in_r²SCAN": {"eV": 5.87, "between_eV": [5.708, 6.022], "found": "as the middle of those two kicks, to within 2.7%", "the_O_leaves_just_above_it_as": "O", "ratio_to_the_frozen_removal_energy": 1.09}, "the_kicked_atoms": {"about": "In r²SCAN, before the kick. Bonds are judged by distance, up to 1.25 times the covalent radii's sum, but none is counted between a compound's cations, and only one for an H on a non-metal. Bader's charges scatter by about 0.1 e between like atoms.", "kicked_mass_Da": 16.0, "depth_of_the_O_under_the_highest_atom_Å": 0.0, "bonds_to_the_rest_Å": {"O–Ru": [2.02, 2.03, 2.03]}, "Bader_charges_e": {"the_kicked_O": -0.78, "mean_of_the_atoms_that_hold_it": {"Ru": 0.44}}}, "frozen_removal_energy": {"about": "The energy to take the kicked atoms far away with every atom frozen, theirs and the slab's, as single points on the r²SCAN structure. The slab and the free atoms are each neutral, and each the lowest that a few starting spins led to. The other methods start from r²SCAN's electronic states, and only rVV10 has long-range dispersion. Nothing relaxes, so it's more than a desorption energy.", "eV": {"r²SCAN": 5.38, "r²SCAN+rVV10": 5.51, "PBEsol": 6.15, "RPBE": 5.06}, "the_methods": "agree that it costs energy", "spread_eV": 1.09, "spread_%_of_r²SCAN's": 20.3, "moments_in_r²SCAN_μB": {"free O": 2, "the slab that is left": 0.0}}, "trials_in_r²SCAN": [{"kick_eV": 5.708, "outcome": "the O turned back", "after_fs": 101, "steps_calculated": 54, "highest_rise_Å": 2.24, "gained_by_changes_of_spin_state_eV": 0.63, "drift_of_the_total_energy_%_of_the_kick": -0.6}, {"kick_eV": 6.022, "outcome": "O leaves", "after_fs": 77, "steps_calculated": 55, "highest_rise_Å": 2.85, "binding_that_remains_eV": 0.09, "gained_by_changes_of_spin_state_eV": 0.07, "drift_of_the_total_energy_%_of_the_kick": 0.6}, {"kick_eV": 7.832, "outcome": "O leaves", "after_fs": 39, "steps_calculated": 41, "highest_rise_Å": 2.62, "kinetic_energy_along_the_normal_eV": 2.4, "spare_eV": 2.15, "drift_of_the_total_energy_%_of_the_kick": 0.9}], "least_energy_of_a_particle_that_could_give_the_kick": {"about": "By the kinematics of one elastic head-on collision, from the r²SCAN threshold. They hold only for one direct hit from behind the atom, as by an electron that has crossed a thin foil, and aren't thresholds for a plasma's ions.", "an_ion_eV": {"He": 9.16, "Ne": 5.94, "Ar": 7.18, "Kr": 10.9, "Xe": 15.1}, "an_electron_keV": 41.1}, "tests_of_the_method": {"The frozen removal energy in r²SCAN on a shifted 3×4 mesh": {"eV": 5.38, "difference_eV": 0.0, "difference_%": 0.0}}, "structure": {"about": "In Å, with atoms counted from 0.", "cell": [[10.788, 0.0, 0.0], [0.0, 8.504, 0.0], [0.0, 0.0, 22.7]], "symbols": ["Ru", "Ru", "Ru", "Ru", "Ru", "Ru", "Ru", "Ru", "Ru", "Ru", "Ru", "Ru", "Ru", "Ru", "Ru", "Ru", "Ru", "Ru", "Ru", "Ru", "Ru", "Ru", "Ru", "Ru", "Ru", "Ru", "Ru", "Ru", "Ru", "Ru", "Ru", "Ru", "Ru", "Ru", "Ru", "Ru", "Ru", "Ru", "Ru", "Ru", "Ru", "Ru", "Ru", "Ru", "Ru", "Ru", "Ru", "Ru", "Ru", "Ru", "Ru", "Ru", "Ru", "Ru", "Ru", "Ru", "Ru", "Ru", "Ru", "Ru", "Ru", "Ru", "Ru", "Ru", "O", "O", "O", "O", "O", "O", "O", "O"], "positions": [[2.697, 1.063, 2.0], [2.697, 5.315, 2.0], [5.394, 1.063, 2.0], [5.394, 5.315, 2.0], [8.091, 1.063, 2.0], [8.091, 5.315, 2.0], [0.0, 1.063, 2.0], [0.0, 5.315, 2.0], [4.045, 3.189, 2.779], [4.045, 7.441, 2.779], [6.742, 3.189, 2.779], [6.742, 7.441, 2.779], [9.44, 3.189, 2.779], [9.44, 7.441, 2.779], [1.348, 3.189, 2.779], [1.348, 7.441, 2.779], [4.046, 1.057, 4.27], [4.046, 5.308, 4.27], [6.744, 1.068, 4.276], [6.744, 5.32, 4.276], [9.44, 1.057, 4.27], [9.44, 5.308, 4.27], [1.35, 1.068, 4.276], [1.35, 5.32, 4.276], [5.397, 3.19, 5.064], [5.397, 7.442, 5.064], [8.087, 3.193, 5.065], [8.087, 7.445, 5.065], [0.003, 3.19, 5.064], [0.003, 7.442, 5.064], [2.693, 3.193, 5.066], [2.693, 7.445, 5.065], [5.416, 1.067, 6.673], [5.416, 5.319, 6.673], [8.073, 1.065, 6.675], [8.073, 5.317, 6.675], [0.022, 1.067, 6.673], [0.022, 5.319, 6.673], [2.679, 1.065, 6.675], [2.679, 5.317, 6.675], [6.743, 3.246, 7.443], [6.742, 7.498, 7.444], [9.446, 3.144, 7.408], [9.446, 7.396, 7.408], [1.349, 3.246, 7.443], [1.348, 7.497, 7.443], [4.052, 3.144, 7.408], [4.052, 7.396, 7.408], [6.741, 1.133, 8.961], [6.741, 5.384, 8.961], [9.438, 1.008, 8.953], [9.438, 5.26, 8.952], [1.347, 1.133, 8.961], [1.347, 5.384, 8.961], [4.044, 1.008, 8.953], [4.043, 5.259, 8.953], [8.199, 3.166, 9.739], [8.199, 7.417, 9.739], [-0.118, 3.17, 9.746], [-0.118, 7.421, 9.746], [2.806, 3.165, 9.739], [2.805, 7.417, 9.739], [5.277, 3.169, 9.746], [5.276, 7.421, 9.746], [6.741, 10.708, 10.721], [-1.359, 8.649, 10.781], [4.035, 8.649, 10.781], [6.741, 6.457, 10.721], [4.035, 4.397, 10.781], [1.347, 2.205, 10.721], [9.429, 4.397, 10.781], [1.347, 6.457, 10.721]], "held_atoms": [0, 1, 2, 3, 4, 5, 6, 7, 8, 9, 10, 11, 12, 13, 14, 15], "kicked_atoms": [65], "direction_of_the_kick": [0, 0, 1], "moves_of_over_0.2_Å_by_the_end_of_the_trial_at_6.022_eV": {"O 65": [-0.02, -1.27, 2.85]}}, "run_times": ["r²SCAN relaxation in VASP (72 atoms): 1,820 s on 32 vCPUs (AMD EPYC).", "single point in VASP (r²SCAN), 6 runs (71 to 72 atoms): 393 to 1,615 s each on 32 vCPUs (AMD EPYC, Intel Xeon).", "single points of a free atom or molecule in VASP, in several spin states (r²SCAN) (1 atoms): 37 s on 16 vCPUs (AMD EPYC).", "a leg of a r²SCAN trajectory in VASP, 13 runs (72 atoms): 2,455 to 10,937 s each on 32 vCPUs (AMD EPYC, Intel Xeon).", "single points in VASP (r²SCAN, r²SCAN+rVV10, PBEsol, RPBE), 2 runs (71 to 72 atoms): 369 to 497 s each on 32 vCPUs (AMD EPYC, Intel Xeon).", "single points of a free atom or molecule in VASP, in several spin states (r²SCAN, r²SCAN+rVV10, PBEsol, RPBE) (1 atoms): 45 s on 16 vCPUs (AMD EPYC).", "r²SCAN single point in VASP, with Bader's charges by critic2 (72 atoms): 274 s on 32 vCPUs (AMD EPYC)."]}